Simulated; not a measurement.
{"formula": "Nb2CAs", "space_group": "P6_3/mmc", "property": "the elastic constants, and the bulk, shear and Young's moduli", "method": {"name": "small strains, starting from the crystal as relaxed in rVV10", "program": "VASP 6.6.1", "run_in": "rVV10", "as_run": ["VASP strained the relaxed crystal, in rVV10."], "in_general": "The cell is strained slightly along each independent direction, its atoms are relaxed, and the elastic constants are read from the stresses, in the ground state's own method and magnetic order. The moduli are Hill's means for a dense polycrystal at 0 K. They say how a perfect crystal gives at first, and nothing of when it yields or breaks. Our DFT code, VASP or ABINIT gives the forces and stresses, and our own scripts fit the constants to them. Outside our DFT code they also relax the atoms, and they correct VASP's stress for its cutoff."}, "notes": ["VASP strained the relaxed crystal, in rVV10."], "values": {"bulk_modulus_in_GPa": 193, "shear_modulus_in_GPa": 113, "Young's_modulus_in_GPa": 284}, "structure": {"cell": {"a": 3.368, "c": 12.067}, "sites": [["Nb", "4f", "1/3", "2/3", 0.5937], ["C", "2a", 0, 0, 0], ["As", "2c", "1/3", "2/3", 0.25]], "relaxed_in": "rVV10", "starting_structure": "a calculated one from the Materials Project"}, "notes_on_the_results": {"notes": ["Elastic constants in GPa (atoms relaxed under strains of about 2%, x along a and y in the plane of a and b): C₁₁ = 310, C₁₂ = 106, C₁₃ = 148, C₃₃ = 322, C₄₄ = 152.", "A polycrystal, by Hill's mean: bulk modulus 193 GPa, shear modulus 113 GPa, Young's modulus 284 GPa, Poisson's ratio 0.25."]}, "run_times": {"this_calculation": ["The learned potential PET-OMat, finite-difference Hessian to precondition DFT's relaxation, 4 runs (8 atoms): 10 to 12 s each on 4 vCPUs (AMD EPYC), summing to 44 s.", "VASP, rVV10 relaxation in a fixed cell for the elastic constants, 4 runs (8 atoms, 2,400 k-points): from 3.1 min (3 steps) to 45 min (4 steps) on 16 vCPUs, summing to 83 min.", "Together these used 22 vCPU-hours."]}}